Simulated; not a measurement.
{"formula": "YGaO3", "space_group": "Pnma", "property": "orbital make-up of the electronic states", "method": {"name": "r²SCAN, with Löwdin's projections of the states", "program": "our DFT code", "known_error": "In our tests on 61 crystals, our DFT code and VASP agreed within 0.05 eV on a centre and 1 point on a share nine times in ten, but another choice of orbitals often changes a share by 10 to 60% of itself, and typically moves a centre by 0.1 eV, or by 0.3 for an early metal's d and 0.7 for a metal's p."}, "notes": ["Our DFT code projects the states on free atoms' orbitals, made orthogonal by Löwdin's method, and our own script averages over energy, so counts and shares are approximate.", "A shell's centre is the mean energy of the middle 80% of its filled states, over all its element's atoms, and its marks are the means around their 10% and 90% points. Its count includes its share of the bonds, so a formally empty shell has one too.", "What a shell has below the lowest energy that is counted, as in the 2s bands of N, O and F, is left out, so its count can be short.", "Energies are from the valence-band top, and states are counted down to −12 eV, or −17 for Ga 4s. A shell may have gaps between its marks, so its centre is a mean and needn't be a level. Weight in a distant band can pull a mark far out, and the centre too.", "The shares of the highest filled and the lowest empty state are means over any states that are degenerate with them. Those within 0.3 eV can differ, since a flatter band nearby can outweigh that state.", "The d shell of Y is wide enough to take in part of the neighbours' states, so its weight in the filled states can be too high.", "The remaining notes are on the crystal's structure and ground state.", "The gap in r²SCAN is typically 20 to 30% too narrow, by our tests."], "caution": "Some of these results are doubtful; see the notes after them.", "values": {"filled_shells": {"Y 4d": {"electrons_per_atom": 1.1, "centre_eV": -2.27, "lower_mark_eV": -4.7, "upper_mark_eV": -0.6}, "Ga 4s": {"electrons_per_atom": 0.5, "centre_eV": -5.56, "lower_mark_eV": -9.3, "upper_mark_eV": -2.7}, "Ga 4p": {"electrons_per_atom": 0.7, "centre_eV": -3.26, "lower_mark_eV": -4.9, "upper_mark_eV": -1.5}, "O 2p": {"electrons_per_atom": 5.0, "centre_eV": -1.69, "lower_mark_eV": -4.4, "upper_mark_eV": -0.3}}, "shares_within_0.3_eV_of_the_valence_band_top_percent": {"O 2p": 95, "Y 4d": 2, "the rest": 3}, "shares_within_0.3_eV_of_the_conduction_band_bottom_percent": {"Ga 4s": 43, "O 2p": 14, "Y 4d": 1, "Ga 4p": 1, "the rest": 41}, "shares_of_the_highest_filled_state_percent": {"O 2p": 98, "Y 4d": 1, "the rest": 1}, "shares_of_the_lowest_empty_state_percent": {"Ga 4s": 42, "O 2p": 12, "the rest": 46}}, "structure": {"cell": {"a": 5.535, "b": 7.547, "c": 5.256}, "sites": [["Y", "4c", 0.0671, 0.25, 0.4821], ["Ga", "4a", 0, 0, 0], ["O", "4c", 0.4651, 0.25, 0.6057], ["O", "8d", 0.197, 0.5543, 0.6952]], "relaxed_in": "r²SCAN", "starting_structure": "a calculated one from the Materials Cloud three-dimensional crystals database, as copied in the data set Massive Atomic Diversity"}, "ground_state": {"method": "r²SCAN", "program": "our DFT code", "energy_above_hull_meV_per_atom": 31, "magnetic_order": "none"}, "notes_on_the_results": {"notes": ["The rest of the states lies in shells that aren't named, such as most elements' outer s, or in no orbital, as between the atoms. At the conduction-band bottom it is so large that the named shells are a poor description. Most metals' empty p shells aren't projected on, so their neighbours' counts and shares take in part of that weight."]}, "run_times": {"this_property": ["Our DFT code, r²SCAN single point with density of states (20 atoms, 100 k-points, 880-point k-mesh for the density of states): 35 s on 16 vCPUs (Intel Xeon)."]}}